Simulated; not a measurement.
{"formula": "SrIn3Sn", "space_group": "Cmcm", "property": "Bader charges", "method": {"name": "r²SCAN, with Bader's analysis of the density", "program": "our DFT code", "known_error": "In our tests on over 100 crystals, our DFT code's and VASP's mean charges of an element differed by 0.01 e in the median, and by about 0.3 e at most, in perchlorates, where our DFT code's match a calculation with all the electrons."}, "notes": ["Sites are numbered by element in the order of the structure's list, and are given only where an element's atoms differ by 0.05 e or more.", "A Bader charge is not an oxidation state: in a salt it's usually smaller, and in an alloy it also counts how the atoms share the space.", "Our own script averages the atoms' charges, and gives any maximum of the density on a bond between two like atoms of a non-metal or metalloid to those atoms.", "Electrons between the atoms, as in an electride, count as an atom's unless the density has a maximum there.", "The values leave out spin–orbit coupling.", "The remaining notes are on the crystal's structure and ground state.", "r²SCAN puts grey tin, the reference for Sn, about 0.1 eV per atom too far below white tin, the metal (against the real difference in Mehl et al., arXiv:2010.07168). So a metal's formation energy can be about 0.1 eV too high for each Sn atom, as our fit to measured intermetallics also finds, with a wide scatter. That changes its energy above the hull only where elemental Sn is a competing phase."], "values": {"mean_charges_e": {"Sr": 1.44, "In": -0.27, "Sn": -0.63}, "charges_of_unlike_sites_e": {"In1": -0.38, "In2": -0.22}, "mean_basin_volumes_Å3": {"Sr": 23.7, "In": 30.8, "Sn": 35.1}}, "structure": {"cell": {"a": 7.328, "b": 11.528, "c": 7.164}, "sites": [["Sr", "4c", 0, 0.2364, 0.25], ["In", "4c", 0, 0.6346, 0.25], ["In", "8e", 0.2636, 0, 0], ["Sn", "4c", 0, 0.8784, 0.25]], "relaxed_in": "r²SCAN", "starting_structure": "a calculated one from the Alexandria database"}, "ground_state": {"method": "r²SCAN", "program": "our DFT code", "energy_above_hull_meV_per_atom": 46, "magnetic_order": "none"}, "run_times": {"this_property": ["Our DFT code, r²SCAN single point with Bader charges (10 atoms, 300 k-points): 37 s on 4 vCPUs (AMD EPYC)."]}}